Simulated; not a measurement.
{"formula": "Ca2Ge7O16", "space_group": "P-4b2", "property": "point defect", "of": {"defect": "interstitial Ca"}, "method": {"name": "HSE06 supercell at one k-point, with the atoms relaxed from where r²SCAN left them after a search in PBEsol, and corrected for its size, with r²SCAN's changes of energy in a larger supercell of 200 atoms", "program": "VASP 6.6.1, with our DFT code for the band gap and the permittivities, and pydefect 0.10.1 for the correction", "known_error": "This sort of defect wasn't checked systematically, but donors' levels deeper than 0.1 eV were 0.3 eV from measured ones on average, and anion vacancies' 0.5 eV; those tests had no larger supercell and no relaxation in the hybrid."}, "notes": ["Charges from +2 to 0 were calculated, in a supercell of 100 atoms whose images lie 9.3 Å apart. There, at one mean-value k-point, away from Γ, VASP relaxed 29 defect structures with PBEsol, and then, with r²SCAN, the best at each charge that the defect held. A relaxation stops, often at its first step in the second functional, once it is predicted to gain under 4 meV more in the first or 8 meV in the second, and that gain is counted. One that runs out of steps may have up to 50 meV left. The size correction (after Kumagai and Oba) uses a static permittivity of 9.4 to 9.6 by axis.", "Only its likeliest places were calculated, so a lower one may have been missed. Only the nearest neighbours are listed, so longer bonds may be left out.", "The remaining notes are on the crystal's structure and ground state.", "The gap in r²SCAN is typically 20 to 30% too narrow, by our tests."], "caution": "Some of these results are doubtful; see the notes after them.", "structure": {"cell": {"a": 11.372, "c": 4.651}, "sites": [["Ca", "4g", 0.1648, 0.6648, 0], ["Ge", "2d", 0, 0.5, 0.5], ["Ge", "4g", 0.3664, 0.8664, 0], ["Ge", "8i", 0.0666, 0.1875, 0.4904], ["O", "8i", 0.001, 0.3833, 0.2519], ["O", "8i", 0.0279, 0.2806, 0.7759], ["O", "8i", 0.0678, 0.8598, 0.3387], ["O", "8i", 0.1698, 0.2343, 0.2311]], "relaxed_in": "r²SCAN", "starting_structure": "a measured one from the Crystallography Open Database"}, "values": {"host_band_gap_eV": 5.1, "stable_charges": null, "transition_levels": [{"charges": "+2/+1", "above_valence_band_eV": null, "below_conduction_band_eV": null}, {"charges": "+1/0", "above_valence_band_eV": null, "below_conduction_band_eV": null}]}, "ground_state": {"method": "r²SCAN", "program": "our DFT code", "energy_above_hull_meV_per_atom": 2, "magnetic_order": "none"}, "notes_on_the_results": {"notes": ["VASP then relaxed the perfect cell and four of the defect's structures in HSE06, on the same lattice. The perfect cell's atoms moved by up to 0.02 Å, which gained 0.05 eV, and the defect's structures were given the same moves beforehand. The valence-band top is the perfect cell's highest level, moved by r²SCAN's step from its k-point to the true top. The gap of 5.10 eV is HSE06's by our DFT code on r²SCAN's structure, plus the 0.05 eV by which relaxing widened it at the cell's k-point.", "With r²SCAN, VASP also relaxed the states that are stable or nearly so in a larger supercell, of 200 atoms whose images lie 14.7 Å apart, and corrected them likewise. That changed their energies by −0.05 eV at +2 and 0.00 eV at +1. HSE06 wasn't run in that cell, and its energies at those charges are given the same changes.", "As the Fermi level rises through the gap, the defect's charge seems to go from +2 to +1, then 0. (+2/+1) isn't settled: at a charge of +1, the study in r²SCAN, with self-interaction taken out, traps its electron, and the hybrid binds it less than that study does, and by under 0.6 eV if at all, starting from a structure from that study. (+1/0) isn't settled: at a charge of +1, the study in r²SCAN, with self-interaction taken out, traps its electron, and the hybrid binds it less than that study does, and by under 0.6 eV if at all, starting from a structure from that study. It isn't known whether the defect can turn negative.", "Counting from the valence-band top, the study from r²SCAN's energies, in HSE06's gap of 5.05 eV on r²SCAN's structure, has (+2/+1) at 4.55 eV; (+1/0) not settled. That study's energy at a charge of +1 isn't plain r²SCAN's, whose self-interaction tends to spread a carrier. The trapped electron's energy is taken from its orbital, as calculated in the same structure without that carrier. Not all of that study's levels are settled.", "At a charge of +2, it has 4 O at 2.29 to 2.33 Å.", "The defect's own relaxation in HSE06 gained 0.02 eV at +2 and 0.02 eV at 0. With self-interaction taken out, the study in r²SCAN traps an electron 0.50 eV from the conduction-band bottom, at a charge of +1. Methods can differ by half an eV or more on such a carrier, even on one structure.", "At a charge of 0 at least one starting structure didn't settle, or rearranged the whole cell, and is left out.", "These further numbers aren't settled. A state at a charge of +1 isn't counted, since a carrier is bound less than in r²SCAN with its self-interaction taken out. If it is counted, then by HSE06's own states, at +2, +1 and 0, (+2/+1) lies 0.07 eV inside the conduction band, and (+1/0) lies 7.23 eV inside the conduction band. A level so far inside a band says little of the defect, since one of its two states is then far from the lowest at its charge.", "HSE06 often makes so wide a gap too narrow, by a few tenths of an eV or, in the widest, by over 2 eV, so levels may lie further from one edge or both than is given, and one just inside the true gap may be missed."]}, "run_times": {"this_property": ["Our DFT code, r²SCAN single point (50 atoms, 16 k-points): 20 s on 4 vCPUs (AMD EPYC).", "Our DFT code, HSE06 single point with band energies (50 atoms, 8 k-points, bands at 3 k-points): 2.9 min on 16 vCPUs (AMD EPYC).", "Our DFT code, r²SCAN single point with band energies (50 atoms, 32 k-points, bands at 4 k-points): 15 s on 16 vCPUs (AMD EPYC).", "Our DFT code, r²SCAN DFPT Γ-point phonons, permittivity and Born charges with their ground state (50 atoms, 16 k-points, further k-points of its own for the field's response): 3.5 min on 16 vCPUs (AMD EPYC).", "pydefect, finite-size charge corrections, 28 runs: 2 to 8 s each on 4 vCPUs, summing to 96 s.", "Its runs, timed or not, include those on the perfect crystal, and the semilocal search for the defect's structures."]}}